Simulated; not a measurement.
{"formula": "MgHf2Co3", "space_group": "P4/mmm", "property": "orbital make-up of the electronic states", "method": {"name": "r²SCAN, with Löwdin's projections of the states", "program": "our DFT code", "known_error": "In our tests on 61 crystals, our DFT code and VASP agreed within 0.05 eV on a centre and 1 point on a share nine times in ten, but another choice of orbitals often changes a share by 10 to 60% of itself, and typically moves a centre by 0.1 eV, or by 0.3 for an early metal's d and 0.7 for a metal's p."}, "notes": ["Our DFT code projects the states on free atoms' orbitals, made orthogonal by Löwdin's method, and our own script averages over energy, so counts and shares are approximate.", "A shell's centre is the mean energy of the middle 80% of its filled states, over all its element's atoms, and its marks are the means around their 10% and 90% points. Its count includes its share of the bonds, so a formally empty shell has one too.", "Energies are from the Fermi level, and states are counted down to −12 eV, or −17 for Hf 5d. A shell may have gaps between its marks, so its centre is a mean and needn't be a level. Weight in a distant band can pull a mark far out, and the centre too.", "Densities of states are of both spins, and are converged to about 5%, except beside narrow peaks and in dips. Those at the Fermi level are averaged over about 0.1 eV, so beside a steep edge they take in its tail.", "The rest of the states lies in shells that aren't named, such as most elements' outer s, or in no orbital, as between the atoms. Most metals' empty p shells aren't projected on, so their neighbours' counts and shares take in part of that weight.", "These states are calculated without spin–orbit coupling, which would split Hf 5d.", "The remaining notes are on the crystal's structure and ground state.", "r²SCAN puts the magnetic metals Cr, Fe and Co too low in energy beside many of their compounds, so one that has been made can seem unstable, most of all where that element is among its competing phases.", "r²SCAN can give a metal moments that are too large, or that the real one lacks, and can choose the wrong order."], "values": {"filled_shells": {"Hf 5d": {"electrons_per_atom": 3.3, "centre_eV": -2.53, "lower_mark_eV": -4.4, "upper_mark_eV": -0.8}, "Co 3d": {"electrons_per_atom": 7.9, "centre_eV": -2.18, "lower_mark_eV": -3.6, "upper_mark_eV": -1.1}}, "states_at_the_fermi_level_per_eV_per_atom": 0.5, "mean_states_per_eV_per_atom_in_ranges_from_the_fermi_level": {"−1.5 to 0 eV": 0.91, "−0.3 to 0 eV": 0.46, "0 to 0.3 eV": 0.41, "0 to 1.5 eV": 0.65}, "shares_at_the_fermi_level_percent": {"Co 3d": 36, "Hf 5d": 36, "the rest": 28}, "states_at_the_fermi_level_per_eV_per_atom_of_its_element": {"Hf 5d": 0.54, "Co 3d": 0.36}}, "structure": {"cell": {"a": 3.154, "c": 9.293}, "sites": [["Mg", "1a", 0, 0, 0], ["Hf", "2g", 0, 0, 0.3265], ["Co", "1d", 0.5, 0.5, 0.5], ["Co", "2h", 0.5, 0.5, 0.1739]], "relaxed_in": "r²SCAN", "starting_structure": "a calculated one from the Alexandria database"}, "ground_state": {"method": "r²SCAN", "program": "our DFT code", "energy_above_hull_meV_per_atom": 52, "magnetic_order": "antiferromagnetic"}, "notes_on_the_results": {"notes": ["Within 1.5 eV of the Fermi level the density of states, per eV and atom and averaged over about 0.1 eV, is highest (2.06) at −1.45 eV. It stays above half of that from −2.83 to −0.98 eV, which reaches beyond those 1.5 eV. Within 1.5 eV of the Fermi level it is lowest (0.30) at −0.35 eV."]}, "run_times": {"this_property": ["Our DFT code, r²SCAN single point with density of states (12 atoms, 363 k-points, 1,764-point k-mesh for the density of states, spin-polarised): 41 s on 16 vCPUs (AMD EPYC)."]}}